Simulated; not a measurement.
{"formula": "SnSb2Te4", "space_group": "R-3m", "property": "Raman spectrum", "method": {"name": "harmonic modes at Γ, from force constants by displacements in r²SCAN+rVV10, and Born charges and Raman tensors by perturbation theory in r²SCAN, with Placzek's formula for a powder's areas at 532 nm and 300 K, off resonance", "program": "The DFT code, with our own scripts for the modes, their symmetries and their areas", "known_error": "In our tests on 40 insulators, half of 110 measured Raman lines were met within 1.4%, and nine in ten within 7%."}, "notes": ["Strongest means of largest area. Widths aren't calculated, and a narrow line may stand taller.", "Only a few kinds of bond are examined in naming a mode's motion, so it may also stretch others.", "The values leave out spin–orbit coupling.", "The remaining notes are on the crystal's structure and ground state.", "Without spin–orbit coupling, a narrow gap in r²SCAN+rVV10 of a compound of Sb, Te, Hg or Tl can be too wide as well as too narrow.", "With spin–orbit coupling a gap in r²SCAN+rVV10 is usually too narrow, so it needn't be nearer the real one than the gap without."], "caution": "Some of these results are doubtful; see the notes after them.", "structure": {"cell": {"a": 4.337, "c": 41.917}, "sites": [["Sn", "3a", 0, 0, 0], ["Sb", "6c", 0, 0, 0.4254], ["Te", "6c", 0, 0, 0.1317], ["Te", "6c", 0, 0, 0.2884]], "relaxed_in": "r²SCAN+rVV10", "starting_structure": "a calculated one from the Materials Project"}, "values": {"lines_allowed_by_symmetry": 6, "strongest_line_cm-1": null, "strongest_line_percent_of_area": null, "strongest_line_efficiency_1e-9_per_cm_per_sr": null, "total_efficiency_1e-9_per_cm_per_sr": null, "lines": [{"frequency_cm-1": 34, "symmetry": "Eg", "area_percent_of_strongest": null, "kinetic_energy_and_motion": "Sb 59%, Te 41%"}, {"frequency_cm-1": 51, "symmetry": "A1g", "area_percent_of_strongest": null, "kinetic_energy_and_motion": "Te 62%, Sb 38%"}, {"frequency_cm-1": 99, "symmetry": "Eg", "area_percent_of_strongest": null, "kinetic_energy_and_motion": "Te 85%; stretches Sb–Te"}, {"frequency_cm-1": 106, "symmetry": "Eg", "area_percent_of_strongest": null, "kinetic_energy_and_motion": "Te 74%, Sb 26%; stretches Sb–Te"}, {"frequency_cm-1": 113, "symmetry": "A1g", "area_percent_of_strongest": null, "kinetic_energy_and_motion": "Te 100%"}, {"frequency_cm-1": 166, "symmetry": "A1g", "area_percent_of_strongest": null, "kinetic_energy_and_motion": "Sb 62%, Te 38%; stretches Sb–Te"}], "optical_modes_by_where_symmetry_allows_them": {"Raman": "3A1g + 3Eg", "infrared": "3A2u + 3Eu"}, "mean_electronic_permittivity": 41.07}, "ground_state": {"method": "r²SCAN+rVV10", "program": "dft", "energy_above_hull_meV_per_atom": 1, "magnetic_order": "none"}, "notes_on_the_results": {"notes": ["In r²SCAN+rVV10 the least direct gap is only 0.35 eV, under our limit of 0.7 eV, below which a response of third order depends strongly on the gap, and may not be converged. So the lines' areas are unsettled, and nothing that rests on them counts as a value.", "Its lines under 50 cm⁻¹ aren't counted among the strongest, in the shares or in the efficiencies. They lie close to the laser's own line, and their areas go nearly as the inverse square of an unsure frequency. As calculated, and in percent of the strongest line above 50 cm⁻¹, the area is 8 at 34 cm⁻¹.", "By the unsettled areas, the line of largest area above 50 cm⁻¹, at 106 cm⁻¹ and of symmetry Eg, has an efficiency of 4059144 × 10⁻⁹ per cm and steradian, and 58% of the area of all the lines above 50 cm⁻¹. Together, they have 6954241 × 10⁻⁹ per cm and steradian.", "For the three strongest lines above 50 cm⁻¹ by the unsettled areas, the sites with at least 15% of the kinetic energy are: Te1 (67%) and Sb (26%) in the Eg line at 106 cm⁻¹; Te2 (79%) and Te1 (21%) in the A1g line at 113 cm⁻¹; Te1 (47%) and Sb (38%) in the A1g line at 51 cm⁻¹. An element's sites are numbered in the structure's order.", "With a least direct gap of only 0.35 eV in r²SCAN+rVV10, the Raman strengths are rough, and in our test a gap of 1.2 eV gave ZnO the wrong strongest line. They grow fast as a gap narrows, so any error in the gap shows in them, and a laser of 2.33 eV that is near the real gap, or above it, gives other strengths, by resonance.", "A separate calculation of its harmonic spectrum, by frozen waves, found no imaginary mode at its own wavevectors."]}, "run_times": {"this_property": ["r²SCAN+rVV10 finite-difference Γ-point phonons with their ground state, 2 runs (7 atoms): 40 s (196 k-points) and 1.8 min (784 k-points) on 16 vCPUs.", "r²SCAN DFPT permittivity and Born charges with their ground state (7 atoms, 196 k-points, 1,323-point k-mesh for the density and further k-points of its own for the field's response): 3.8 min on 16 vCPUs (AMD EPYC).", "r²SCAN DFPT Raman tensors and χ⁽²⁾ with their ground state (7 atoms, 49 k-points, 784-point k-mesh for the density and further k-points of its own for the field's response): 23 min on 16 vCPUs (AMD EPYC).", "Together these used 7.9 vCPU-hours."]}}